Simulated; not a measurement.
{"formula": "YVO4", "space_group": "I4_1/a", "property": "point defect", "of": {"defect": "interstitial H"}, "method": {"name": "HSE06 supercell at one k-point, with the atoms held where r²SCAN left them after a search in PBEsol, and corrected for its size", "program": "VASP 6.6.1, with our DFT code for the band gap and the permittivities, and pydefect 0.10.1 for the correction", "known_error": "This sort of defect wasn't checked systematically, but donors' levels deeper than 0.1 eV were 0.3 eV from measured ones on average, and anion vacancies' 0.5 eV."}, "notes": ["Charges from +1 to −1 were calculated, in a supercell of 60 atoms whose images lie 9.7 Å apart. There, at one mean-value k-point, away from Γ, VASP relaxed ten defect structures with PBEsol, and then, with r²SCAN, the best at each charge that the defect held. A relaxation stops, often at its first step in the second functional, once it is predicted to gain under 4 meV more in the first or 8 meV in the second, and that gain is counted. One that runs out of steps may have up to 50 meV left. The size correction (after Kumagai and Oba) uses a static permittivity of 12.0 to 17.4 by axis.", "Only its likeliest places were calculated, so a lower one may have been missed. Only the nearest neighbours are listed, so longer bonds may be left out.", "In such a compound of V, HSE06's gap may be too wide as well as too narrow, and the levels' depths err with it.", "The remaining notes are on the crystal's structure and ground state.", "A real form can lie above another if it is made at high pressure or temperature. DFT can also misrank two forms, as r²SCAN puts rutile above anatase, and hcp Co above bcc.", "In our tests on thirteen oxides of pentavalent V, the gap in r²SCAN was from 13% narrower than the measured one to 30% wider, and more often wider."], "values": {"host_band_gap_eV": 4.4, "stable_charges": [1, 0], "transition_levels": [{"charges": "+1/0", "above_valence_band_eV": 2.7, "below_conduction_band_eV": 1.7}]}, "structure": {"origin_choice": 2, "cell": {"a": 5.028, "c": 11.203}, "sites": [["Y", "4a", 0, 0.25, 0.125], ["V", "4b", 0, 0.25, 0.625], ["O", "16f", 0.1446, 0.0034, 0.2946]], "relaxed_in": "r²SCAN", "starting_structure": "a calculated one from the Materials Project"}, "ground_state": {"method": "r²SCAN", "program": "our DFT code", "energy_above_hull_meV_per_atom": 24, "magnetic_order": "none"}, "notes_on_the_results": {"notes": ["VASP then ran HSE06 on two of the defect's structures and on the perfect cell, with the atoms held. Those are the states that were stable in r²SCAN or might become so, and the hybrid hasn't tested any other charge. The valence-band top is the perfect cell's highest level, moved by r²SCAN's step from its k-point to the true top, and the gap of 4.4 eV is HSE06's by our DFT code.", "As the Fermi level rises through the gap, the defect's charge goes from +1 to 0. (+1/0) lies 2.70 eV above the valence-band top and 1.70 eV below the conduction-band bottom. No negative state was found to be stable in the gap.", "Counting from the valence-band top, the study from r²SCAN's energies, in the same gap, has (+1/0) at 3.11 eV.", "At a charge of +1, it has 1 O at 1.04 Å. At a charge of 0, with one unpaired electron and 92% of the atoms' spin on one V, it has 1 O at 1.00 Å.", "The remaining notes are on the crystal's structure and ground state.", "The crystal lies 24 meV per atom above another structure of this formula, a measured one (COD 9009764) in space group I4_1/amd."]}, "run_times": {"this_property": ["Our DFT code, r²SCAN single point (12 atoms, 75 k-points): 4 s on 4 vCPUs (Intel Xeon 6975P-C).", "Our DFT code, HSE06 single point with band energies (12 atoms, 32 k-points, bands at 2 k-points): 19 s on 16 vCPUs (Intel Xeon).", "Our DFT code, r²SCAN single point with band energies (12 atoms, 128 k-points, bands at 4 k-points): 6 s on 4 vCPUs (AMD EPYC).", "Our DFT code, r²SCAN DFPT Γ-point phonons, permittivity and Born charges with their ground state (12 atoms, 75 k-points, further k-points of its own for the field's response): 27 s on 4 vCPUs (Intel Xeon 6975P-C).", "pydefect, finite-size charge corrections, 11 runs: 2 to 3 s each on 4 vCPUs (AMD EPYC), summing to 27 s.", "Its runs, timed or not, include those on the perfect crystal, and the semilocal search for the defect's structures."]}}